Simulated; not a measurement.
{"formula": "YZrAs", "space_group": "I4/mmm", "property": "electric field gradients and quadrupole couplings", "method": {"name": "r²SCAN", "program": "dft", "known_error": "These runs use the DFT code's usual PAW data, as the ground state did."}, "notes": ["The gradients are for atoms at rest. Vzz is the tensor's principal value of largest size. A coupling is the size of eQVzz/h, for the isotope's tabulated quadrupole moment Q (Stone, IAEA, INDC(NDS)-0833, 2021).", "The gradients are those of the magnetic state, whose order, uneven filling of the orbitals or slight distortion can give a site a gradient or an asymmetry that the structure's symmetry forbids. Where it makes a site's atoms differ, the largest is given. An NQR line leaves out the hyperfine field of that order, which would split it."], "caution": "Some of these results are doubtful; see the notes after them.", "structure": {"cell": {"a": 4.081, "c": 15.982}, "sites": [["Y", "4e", 0, 0, 0.1782], ["Zr", "4c", 0, 0.5, 0], ["As", "4e", 0, 0, 0.3689]], "relaxed_in": "r²SCAN", "starting_structure": "a calculated one, made by putting other elements into a structure from the Materials Project or the Crystallography Open Database and relaxing it with the learned potential PET-OMat"}, "values": {"sites": {"Y": {"Vzz_1e21_V_per_m2": -3.63, "asymmetry": 0.0}, "Zr": {"Vzz_1e21_V_per_m2": -2.29, "asymmetry": 0.36, "isotope": "91Zr", "quadrupole_coupling_size_MHz": 9.75, "highest_NQR_line_MHz": 2.85}, "As": {"Vzz_1e21_V_per_m2": 1.89, "asymmetry": 0.0, "Vzz_axis": "along c (towards a neighbouring Y)", "isotope": "75As", "quadrupole_coupling_size_MHz": 14.2, "highest_NQR_line_MHz": 7.11}}}, "ground_state": {"method": "r²SCAN", "program": "dft", "energy_above_hull_meV_per_atom": 76, "magnetic_order": "ferromagnetic", "kind_of_order_is_decided_in_this_method": false}, "notes_on_the_results": {"notes": ["By Löwdin's projections in the DFT code, As's p orbital along the axis of Vzz holds 1.30 electrons, and the two across it 1.32 each on average. These counts move charge from anions to cations, so they compare only between sites with like neighbours, and to about 0.03 electron. In our tests an imbalance of under 0.2 electron followed the gradient poorly.", "At Y and Zr, a coarser mesh of k-points may change the gradient by up to a quarter, or by 0.04 × 10²¹ V/m² where it is small.", "The remaining notes are on the crystal's structure and ground state.", "The magnetic order is undecided, since the lowest states are too close to rank with confidence. DFT often gives a metal weak moments that the real one lacks, so this one's may not be real."]}, "run_times": {"this_property": ["r²SCAN single point with electric field gradients (6 atoms, 3,087 k-points, spin-polarised): 3.8 min on 4 vCPUs (Intel Xeon).", "r²SCAN single point with electric field gradients on a coarser k-mesh as a check (6 atoms, 1,600 k-points, spin-polarised): 90 s on 4 vCPUs (Intel Xeon).", "r²SCAN single point, 2 runs (6 atoms, 800 k-points, spin-polarised): 67 to 69 s each on 4 vCPUs (AMD EPYC).", "Together these used 30 vCPU-minutes."]}}